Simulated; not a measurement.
{"formula": "MgNiAl9", "space_group": "P6_3/mmc", "property": "optical response and colour of a metal", "method": {"name": "r²SCAN", "program": "dft", "known_error": "In our tests on 21 metals, its reflectance near 633 nm missed the measured one by 4 percentage points in the median, but by 19 to 28 in copper, TiN and AuAl₂, and in an earlier test by 38 in VN."}, "notes": ["The spectrum is that of independent particles, without local fields or spin–orbit coupling. The free electrons' damping isn't calculated, but taken as 0.1 eV. The transitions between bands are smeared by 0.1 eV, and their lifetimes, which would smooth peaks and dips, are left out.", "A reflectance is a flat surface's at normal incidence, and the colour is that of its mirror reflection in daylight. They and ε are means over polarisations. The film is free-standing and has that mean ε, and the sunlight is AM1.5G. The sphere is far smaller than the wavelength, and a value for a range is a mean over photon energy. The dip is the lowest clear local minimum from 390 to 750 nm, and its place is only rough.", "The lowest plasmon is taken as the first energy at which ε₁ rises through zero with an ε₂ under 2, or under 5 if that zero is sharp. The strongest peak of energy loss can lie far higher. Over 8 eV ε₁ often grazes zero, so the plasmon can be many eV wide, and another zero could have counted. Its energy hasn't been tested against measurement."], "values": {"unscreened_plasma_energy_of_free_electrons_eV": 5.37, "least_unscreened_plasma_energy_over_polarisations_eV": 5.21, "polarisation_of_plasmon_and_onset": "none, as they are those of the mean ε", "lowest_plasmon_eV": 15.53, "interband_onset_eV": null, "reflectance_percent": {"450 nm": 77, "550 nm": 72, "633 nm": 71, "650 nm": 70}, "permittivity_at_633_nm": {"ε1": -18, "ε2": 39}, "dip_in_reflectance": {"wavelength_nm": 660, "reflectance_percent": 70}, "interband_ε2": {"0.5 eV": 127, "0.75 eV": 97, "1 eV": 75, "1.25 eV": 61, "1.5 eV": 42, "2 eV": 37, "3 eV": 17, "5 eV": 3.2}, "plasmonic_quality_−ε1/ε2_at_633_nm": 0.46, "colour_CIELAB": {"L*": 88, "a*": 0, "b*": -4, "C*": 4}, "sunlight_absorbed_by_an_opaque_piece_percent": 25, "daylight_through_a_10_nm_film_percent": 10, "width_of_hyperbolic_range_eV": 0.0, "absorption_of_a_small_sphere_in_water_um2_per_um3": {"400 to 700 nm": 6.8, "700 to 1350 nm": 2.5}, "mean_interband_ε2_from_800_to_2500_nm": 77}, "structure": {"cell": {"a": 7.5, "c": 7.73}, "sites": [["Mg", "2b", 0, 0, 0.25], ["Ni", "2c", "1/3", "2/3", 0.25], ["Al", "6h", 0.5264, 0.0528, 0.25], ["Al", "12k", 0.2044, 0.4088, 0.0243]], "relaxed_in": "r²SCAN", "starting_structure": "a guess, made by putting other elements into another crystal's structure, and relaxing or resizing it with learned potentials"}, "ground_state": {"method": "r²SCAN", "program": "dft", "energy_above_hull_meV_per_atom": 48, "magnetic_order": "none"}, "notes_on_the_results": {"notes": ["The free electrons' plasma energy is 5.37 eV (5.2 across c and 5.7 along c). With the transitions between bands, the lowest plasmon lies at 15.53 eV, where the mean ε₁ rises through zero and ε₂, with the free electrons' part, is 0.15.", "The mean ε₂ of the transitions between bands is already over 1 at 0.3 eV, the lowest energy that is looked at, so no onset is given. A clear window, in which it stays under 1 just above the plasmon, is looked for only where the plasmon lies under 5 eV.", "At 633 nm, by axis, ε is −24 + 45i across c and −5.1 + 25i along c. Depending on the polarisation, it reflects 75% across c and 61% along c, a contrast of 14 points.", "The absorption of a small sphere of it in water has no strong, clear peak between 0.5 and 5 eV, but rises to 58 μm² per μm³ by 5 eV. The sphere's plasmon needs ε₁ near −3.5 and a small ε₂.", "From 2.15 eV to 2.33 eV, ε₁ is negative for one polarisation and positive for another. But to count as hyperbolic it has to be larger in size than ε₂ in both, and no such range is 0.05 eV wide. Within that stretch it comes nearest at 2.24 eV, where ε is −26 + 30i across c and 2.9 + 33i along c."]}, "run_times": {"this_property": ["r²SCAN single point with independent-particle optics (22 atoms, 6×6×6 k-mesh, 179 bands, k·p interpolation between the k-points): 2.8 min on 4 vCPUs (AMD EPYC)."]}}